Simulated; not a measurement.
{"formula": "La8FeNi2", "space_group": "C2/m", "property": "relaxed structure and formation energy", "method": {"name": "r²SCAN", "program": "dft", "known_error": "On magnetic metals in our tests, it missed measured formation enthalpies by 0.08 eV per atom and volumes by 2% on average. Its competing phases and elements may have used any of our builds. Put on one zero, their energies agreed within 0.13 meV per atom in nine of ten, but about one magnetic run in fifty ended in another state."}, "notes": ["A learned potential took the relaxation's first steps, and DFT finished it. No distortion of lower symmetry was looked for, except any that an order of spins or orbitals brings, so the crystal may be unstable against one.", "The hull is built from a list of measured and predicted phases of these elements, in the same method. Most of those were relaxed by a learned potential and then loosely by DFT, which in a few left the potential's cell as it was.", "In our tests the cohesive energies of 22 transition metals missed by 0.4 eV per atom on average, and a compound carries its elements' errors in proportion.", "The states at the Fermi level are averaged over about 0.1 eV.", "A label such as La1 counts that element's sites, in the structure's order.", "Our list of phases has no other structure of this formula, so none was compared.", "r²SCAN puts the magnetic metals Cr, Fe and Co too low in energy beside many of their compounds, so one that has been made can seem unstable, most of all where that element is among its competing phases. In our tests, the formation energies of CoSb, Co₂P, Zr₂Co, HfCo₂, FeGe, FeSi and Cr₃Si lay about 0.1 to 0.2 eV per atom above measured ones, but those of Pt's alloys with Cr or Fe (CrPt₃, FePt, FePt₃ and Fe₃Pt) lay about as far below.", "r²SCAN can give a metal moments that are too large, or that the real one lacks, and can choose the wrong order."], "caution": "Some of these results are doubtful; see the notes after them.", "structure": {"cell": {"a": 13.091, "b": 7.335, "c": 7.28, "beta": 89.87}, "sites": [["La", "4i", 0.2019, 0, 0.8868], ["La", "4i", 0.2857, 0, 0.4051], ["La", "8j", 0.0373, 0.2535, 0.2525], ["Fe", "2a", 0, 0, 0], ["Ni", "4i", 0.0989, 0, 0.5568]], "relaxed_in": "r²SCAN", "before_relaxation": {"source": "a calculated one from the Alexandria database", "space_group": "C2/m", "cell": {"a": 12.875, "b": 7.293, "c": 7.326, "beta": 91.18}, "sites": [["La", "4i", 0.2052, 0, 0.8943], ["La", "4i", 0.2898, 0, 0.4061], ["La", "8j", 0.0378, 0.255, 0.2512], ["Fe", "2a", 0, 0, 0], ["Ni", "4i", 0.0997, 0, 0.5571]]}}, "values": {"formation_energy_eV_per_atom": -0.002, "energy_above_hull_meV_per_atom": 120, "cohesive_energy_eV_per_atom": 4.13, "band_gap_eV": 0.0, "states_at_fermi_level_per_eV_per_atom": 0.97, "unenhanced_sommerfeld_coefficient_mJ_per_K2_per_mol_of_atoms": 2.29, "density_g_per_cm3": 6.1, "volume_Å3_per_atom": 31.77, "magnetic_order": "antiferromagnetic", "kind_of_order_is_decided_in_this_method": true, "net_moment_μB_per_formula_unit": 0.0, "dimensions_of_bonding": 3, "is_polar": false, "nearest_neighbours_Å": {"La–Fe": 2.66, "La–Ni": 2.68}, "neighbours": {"La1": "1 Ni at 2.76 Å, 1 Fe at 2.77 Å (Ni–La–Fe 78°) and 8 La at 3.67 to 3.99 Å", "La2": "1 Ni at 2.68 Å and 10 La at 3.67 to 4.03 Å [2 more Ni at 3.98 Å]", "La3": "1 Fe at 2.66 Å, 2 Ni at 2.92 and 3.00 Å and 10 La at 3.62 to 3.99 Å", "Fe": "6 La (4 at 2.66 and 2 at 2.77 Å) [octahedron]", "Ni": "6 La at 2.68 to 3.00 Å and 1 Ni at 2.72 Å"}, "shortest_distances_of_other_pairs_Å": {"Fe–Ni": 3.47}, "lowest_mixture_of_other_formulas": [{"formula": "La3Ni", "space_group": "Pnma", "share_of_atoms": 0.727, "formation_energy_eV_per_atom": -0.167, "structure_is_from": "the Materials Project"}, {"formula": "La", "share_of_atoms": 0.182}, {"formula": "Fe", "share_of_atoms": 0.091}], "energy_above_that_mixture_meV_per_atom": 120}, "notes_on_the_results": {"notes": ["The formation energy is relative to double hcp La, ferromagnetic bcc Fe and ferromagnetic fcc Ni.", "Against the structure on which the magnetic orders were first compared, the lowest one's relaxation strains the crystal by up to 2.6% and shifts atoms by up to 0.08 Å."]}, "run_times": {"relaxation_and_ground_state": ["The learned potential PET-OMat, first guess at the structure, which DFT may not use (11 atoms): 9 s on 4 vCPUs (AMD EPYC).", "r²SCAN single point, 2 runs (11 atoms): 20 s (90 k-points, light settings) and 79 s (36 k-points, spin-polarised) on 4 vCPUs (AMD EPYC).", "r²SCAN single point, 19 runs (spin-polarised): from 22 s (11 atoms, 90 k-points, light settings) to 2.4 min (11 atoms, 256 k-points) on 16 vCPUs, summing to 18 min.", "r²SCAN relaxation, 3 runs (spin-polarised): from 81 s (11 atoms, 120 k-points, 9 steps) to 1.9 min (11 atoms, 120 k-points, 7 steps) on 16 vCPUs (AMD EPYC), summing to 5.0 min.", "r²SCAN single point with band energies (22 atoms, 128 k-points, bands at 121 k-points, spin-polarised): 5.0 min on 16 vCPUs (Intel Xeon).", "Together these used 7.7 vCPU-hours."]}}